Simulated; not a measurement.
{"formula": "Na2BeTe2", "space_group": "Ibam", "property": "refractive index and optical absorption", "method": {"name": "r²SCAN+rVV10 by independent particles, moved to HSE06's gap, without excitons, local fields, phonons or spin–orbit coupling", "program": "dft", "known_error": "In our tests on 54 crystals with direct gaps over 1.2 eV, it missed the refractive index measured below the gap by 3% on average, while Abbe numbers were about a quarter too high, and absorption near the edge was often only half the measured."}, "notes": ["If p, d or f levels of Te form a band edge, spin–orbit coupling mixes them, which can brighten a weak or forbidden transition, though not one that parity forbids.", "The onsets share the error of HSE06's gap. In our tests on 150 semiconductors to which it gave 1 to 4 eV, HSE06 missed the measured gap by 0.3 eV on average, and was up to about 1 eV too narrow in ionic ones.", "The remaining notes are on the crystal's structure and ground state.", "The gap in r²SCAN+rVV10 is typically 20 to 30% too narrow, by our tests.", "With spin–orbit coupling a gap in r²SCAN+rVV10 is usually too narrow, so it needn't be nearer the real one than the gap without."], "caution": "Some of these results are doubtful; see the notes after them.", "values": {"refractive_index_at_long_wavelengths": 2.34, "electronic_permittivity": 5.47, "refractive_index_at_589_nm": 2.49, "refractive_index_at_589_nm_by_polarisation": {"along a": 2.44, "along b": 2.46, "along c": 2.57}, "birefringence_at_long_wavelengths": 0.109, "birefringence_at_589_nm": 0.131, "abbe_number": 12, "onset_of_direct_absorption_at_1_per_μm_eV": 3.29, "onset_above_band_gap_eV": 0.3, "onset_of_direct_absorption_at_10_per_μm_eV": 3.78, "direct_absorption_at_589_nm_per_μm": 0, "efficiency_of_an_ideal_solar_cell_0.5_μm_thick_by_direct_absorption_percent": 2.1}, "structure": {"cell": {"a": 6.564, "b": 12.555, "c": 6.313}, "sites": [["Na", "8j", 0.1814, 0.3617, 0], ["Be", "4a", 0, 0, 0.25], ["Te", "8j", 0.2014, 0.1118, 0]], "relaxed_in": "r²SCAN+rVV10", "starting_structure": "a calculated one, made by putting other elements into a structure from the Materials Project or the Crystallography Open Database and relaxing it with the learned potential PET-OMat"}, "ground_state": {"method": "r²SCAN+rVV10", "program": "dft", "energy_above_hull_meV_per_atom": 14, "magnetic_order": "none"}, "notes_on_the_results": {"notes": ["Every transition is moved up by 0.25 eV, which makes the least direct gap 3.16 eV, as in HSE06. The band gap in HSE06 is 2.98 eV, and without phonons nothing is absorbed between the two.", "The transition across r²SCAN+rVV10's least direct gap, at Γ, is forbidden or nearly so: its Kane energy 2|p|²/m is under 0.01 eV. The first transition at that point whose mean Kane energy is 1 eV or more lies 0.55 eV higher.", "The polarisations' onsets lie close together: their spread, from where one reaches 1 per μm to where all do, is 0.08 eV.", "Up to 10 eV, the mean ε₂, smoothed by 0.1 eV, has a peak of 14 at 5.5 eV.", "Sunlight (AM1.5G) offers 2.0 mA/cm² above the band gap of 2.98 eV, of which a film 500 nm thick on a mirror, with no reflection at its front, absorbs 0.8 by direct transitions. With only the radiative loss of a perfect absorber with that gap, a film's efficiency would be 2.1%.", "Spin–orbit coupling, which is left out, narrows the least direct gap by 0.27 eV, and may move the onsets by as much."]}, "run_times": {"this_property": ["HSE06 single point with band energies (10 atoms, 32 k-points, bands at 7 k-points): 18 s on 16 vCPUs (Intel Xeon).", "r²SCAN+rVV10 single point with independent-particle optics (10 atoms, 72 k-points, 36-point k-mesh for the optics, 100 bands, k·p interpolation between the k-points): 26 s on 4 vCPUs (AMD EPYC).", "r²SCAN+rVV10 single point with independent-particle optics (10 atoms, 72 k-points, 1 k-point for the optics, 21 empty bands): 17 s on 4 vCPUs (AMD EPYC).", "Together these used 7.7 vCPU-minutes."]}}